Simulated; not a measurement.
{"film": "amorphous In–Ga–Zn oxide (In:Ga:Zn = 1:1:4)", "defect": "an oxygen vacancy", "series": "Oxygen vacancies in amorphous In–Ga–Zn oxide (In:Ga:Zn = 1:1:4), from site to site", "method": "Plane-wave PAW DFT in our DFT code, at the one k-point (¼, ¼, ¼) and at the film's own fixed lattice. r²SCAN found the structures, with the middle of a smooth cutoff at 330 eV in the searches and then at 540 eV. HSE06, DD-PBE0 and HISS are single points at those structures, at 510 eV. DD-PBE0 has 1/ε∞ = 0.272 of exact exchange, by the film's calculated ε∞, and HISS is a double range-separated hybrid. An even number of electrons was relaxed without spin, and then tested for a lower magnetic state in r²SCAN, but in the hybrids only at saddles with a narrow gap. \"HSE06, relaxed\" is no single point, but has each structure converged again in HSE06. At each charge DFT relaxed starting structures about the site, and for a full shell that stayed there a learned potential proposed more. The lowest form at the site was taken, which needn't be the lowest in the cell. Where hops were searched, it then settled, step by step, into any lower minimum that it reaches with its electrons kept, either over less than 0.2 eV or, if that minimum is no hop away, by a way no higher than its lowest hop. Values are for the settled form unless they say otherwise. A vacancy lies at that O site of the perfect film which is left over when all O are matched to those by the least movement, so it can move while trapped electrons stay on some of the same metals. An ionised one often settles at another site, and its main level then includes that move. Annealing, which wasn't done, would let an ionised one find lower sites and the glass close up further about it, and so raise its levels. A formation energy has the Fermi level at the conduction edge, counts O from ½O₂ and H from ½H₂ at rest, and has Kumagai and Oba's correction for a charge's images. A level (q/q′) is the Fermi level at which those charges tie. Levels are counted from the same method's conduction edge in the perfect cell, with its atoms at rest, so a negative one is in the gap and a positive one in the band. That edge is at Γ, from a 2×2×2 mesh. Electrons that spread over more than a quarter of the atoms are the band's, and give no value. Atoms' shares and charges, lengths and harmonic wavenumbers are r²SCAN's. A free energy adds the ideal gas and three modes for each atom that comes or goes, and no other change in the film's vibrations or edges. To see whether the glass itself had relaxed, each full shell's form was undone, with any missing O put back in the best of up to 25 holes. A form one hop away wasn't, and may include such a gain. It's the end of one of the lowest few hops, and others may end lower. In, Ga and Zn count as bonded to O within 2.65, 2.35 and 2.5 Å, and to H within 2.45, 2.2 and 2.25. A bond to O is broken or made if it passes that by 0.15 Å on both sides. Coordinates are in Å from the O, the vacant site, the H or the middle of two H.", "film's_making": "The film is modelled by 6 cubic, periodic and stoichiometric cells of 156 atoms, with no surface and no hydrogen of their own. A learned potential cooled each from a melt, at 10 K/ps from 1,900 to 700 K, at no pressure. 2 more of this film's cells were dropped for beginning to crystallise. r²SCAN relaxed the cells to zero pressure, though a cube keeps a shear stress of about 1 GPa, and aged them: it put a vacancy (neutral, and +2) or a proton at each O, or a hydride beside each metal atom, relaxed, undid that and relaxed again, and kept any form that was over 0.04 eV lower with no O–O or metal–metal bond. A wider search can still find lower ones. A sputtered or ALD film isn't made so, and its structure may differ.", "known_errors": "At 34 sites r²SCAN's search was repeated with twice the effort and another seed. Of their 60 forms, 49 kept their energy within 0.05 eV. Seven came out lower, by up to 0.4 eV (about 30% of r²SCAN's gap), and four higher, by up to 0.75. Forms in five compositions were relaxed again in cells eight times as large, in r²SCAN at the lower cutoff and with no new search. Some bare vacancies then gave their electrons to the band, and fell by 0.4 to 1.5 eV (30% of r²SCAN's gap or more), so the small cell can hold forms that a film wouldn't. They were all three neutral ones whose filled level lay within 0.3 eV of the conduction edge, three of 13 from there to 0.7, and seven of nine at +1 within 0.6, but none of 13 deeper forms. With electrons kept at the defect, 39 levels moved by 0.05 eV (root mean square; 4% of that gap), and 81 formation energies by 0.06, but 20 others, in which more than five atoms move over 0.5 Å, by 0.18 (15%). At the same structures, 16 r²SCAN levels differed in VASP by 0.04 eV, and 40 formation energies by 0.07 (root mean squares; 3 and 5% of the gap). From each method's conduction edge, 29 levels lay on average 0.57 eV higher in r²SCAN than in the RPA with G₀W₀'s edge, and 0.40 higher in HSE06 (19 and 14% of G₀W₀'s gap). DD-PBE0's and HISS's differed from the RPA's by 2 and 5% of it (root mean squares), though their gaps are 17% wider. Where the ionised vacancy barely stays at its site, how far it settles depends on the search. ", "lab_check": "We found no measured thermodynamic level or formation energy of this defect in an amorphous film, so those and their trends with composition are unchecked. In crystalline ZnO, each method makes the vacancy deep, with no stable +1 charge, as is observed. Its filled level's depth there was 32% (1.0 eV) less than its absorption peak's energy in HSE06, which misses our bar of 0.8 eV, and 9 to 11% less in DD-PBE0 and HISS. With no bar set, 53 neutral vacancies' filled levels in amorphous InGaZnO₄ were compared with the mean optical depths of states in two sorts of transistor, which were put down to vacancies only by comparison with DFT. On average HSE06's were 17 and 31% too shallow, DD-PBE0's 36 and 13% too deep, and HISS's within 15%. HSE06's gap of amorphous InGaZnO₄ is 21% under measured ones, and DD-PBE0's and HISS's are 8 to 9% over.", "cell": {"atoms": "In12 Ga12 Zn48 O84", "side_Å": 12.49, "film's_density_g/cm³": 5.7}, "site": "cell 1, site 83 (Ga2Zn), an O that was chosen at random, apart from its cell's others", "that_O_in_the_perfect_film": {"its_metals_(and_how_many_O_each_has)": "Ga at 1.85 Å (4 O), Ga at 1.85 Å (4 O), Zn at 1.92 Å (4 O)", "Bader_charge_e": -1.32, "electron's_potential_energy_over_the_mean_at_O_eV": -0.11, "atoms_within_3.5_Å_xyz": "O 0.00 0.00 0.00; Ga 1.29 0.77 -1.09; Ga -0.31 0.68 1.70; Zn -1.11 -1.41 -0.68; O -2.79 -0.18 -0.86; O 0.34 1.95 -2.17; O -2.10 0.28 2.05; O 2.29 1.90 -0.03; O 0.84 -0.18 2.88; O 0.55 -2.77 1.17; O 0.03 2.46 1.84; O 2.46 -0.42 -1.81; Ga 1.64 -1.71 2.18; O -0.40 -2.32 -2.22; O 2.99 -0.91 1.18; Ga -2.99 1.64 -0.69"}, "cell's_gap_eV": {"r²SCAN": 1.2, "HSE06": 2.38, "DD-PBE0": 3.29, "HISS": 3.28, "HSE06, relaxed": 2.43}, "calculated_static_permittivity_in_the_correction": 12.2, "charges": [{"charge": "+2", "starting_structures": "28, of which 5 went to another place or bonding", "has_settled_at_another_O_site": {"its_metals_(and_how_many_O_each_has)": "Ga at 1.88 Å (4 O), Zn at 1.99 Å (4 O), Zn at 2.08 Å (5 O), Zn at 2.20 Å (5 O)", "Bader_charge_e": -1.31, "electron's_potential_energy_over_the_mean_at_O_eV": -0.25}, "from_the_chosen_site_Å": 2.95, "film's_change": {"furthest_move": "O by 2.74 Å", "move_over_0.5_Å": "6 O, 2 Zn and 1 Ga", "bonds_broken": "1 In–O, 1 Ga–O and 6 Zn–O", "bonds_made": "2 Ga–O and 5 Zn–O"}, "atoms_within_3.5_Å_xyz": "O 1.10 1.65 0.39; Zn -0.27 -0.93 2.02; Zn -1.82 1.47 0.50; O -1.57 -1.65 0.81; Ga 2.32 0.58 -0.40; Zn -1.52 -1.68 -1.20; O -1.09 0.96 2.15; O 1.90 -0.28 -1.99; O -0.77 -0.50 -2.79; O -2.21 1.52 -1.42; Ga -0.82 1.35 -2.65; Zn 0.96 1.68 2.44; O 3.07 -0.48 0.88; Zn 0.93 -1.73 -2.73", "formation_energy_eV": {"r²SCAN": 2.8, "HSE06": 3.02, "DD-PBE0": 3.83, "HISS": 4.03, "HSE06, relaxed": 3.06}, "of_which_the_images'_correction_in_r²SCAN_eV": 0.4, "formation_energy_at_the_chosen_site,_before_it_settles_eV": {"r²SCAN": 4.06, "HSE06": 4.38, "DD-PBE0": 5.23, "HISS": 5.64, "HSE06, relaxed": 4.42}}, {"charge": "+1", "starting_structures": "4, of which 1 gave electrons to the conduction band", "trapped_electrons": {"of_the_highest_filled_level": "Ga with 3 O has 22% (and gains 0.44 e), Zn with 4 O has 11% (and gains 0.12 e)", "closest_of_those_metals": "Ga–Zn at 2.99 Å, against 3.26 in the perfect film"}, "film's_change": {"furthest_move": "O by 1.34 Å", "move_over_0.5_Å": "5 O and 2 Zn", "bonds_broken": "1 In–O and 4 Zn–O", "bonds_made": "1 Ga–O and 3 Zn–O"}, "trapped_electrons'_Kohn–Sham_level_eV": {"r²SCAN": -0.2, "HSE06": -0.66, "DD-PBE0": -1.46, "HISS": -1.15, "HSE06, relaxed": -0.84}, "formation_energy_eV": {"r²SCAN": 4.33, "HSE06": 4.48, "DD-PBE0": 4.95, "HISS": 5.44, "HSE06, relaxed": 4.49}, "of_which_the_images'_correction_in_r²SCAN_eV": 0.11}, {"charge": "0", "starting_structures": "28", "trapped_electrons": {"of_the_highest_filled_level": "Ga with 3 O has 12% (and gains 0.64 e), Ga with 3 O has 9% (and gains 0.48 e), Zn with 4 O has 8% (and gains 0.24 e)", "closest_of_those_metals": "Ga–Zn at 2.66 Å, against 3.26 in the perfect film"}, "film's_change": {"furthest_move": "O by 0.88 Å", "move_over_0.5_Å": "2 O, 1 In and 1 Zn", "bonds_broken": "2 In–O and 2 Zn–O", "bonds_made": "1 In–O, 1 Ga–O and 2 Zn–O"}, "atoms_within_3.5_Å_xyz": "Ga 0.95 0.52 -0.90; Ga -0.33 0.61 1.49; Zn -0.89 -1.37 -0.53; O 0.17 1.70 -2.15; O -2.66 -0.13 -0.87; O 0.53 -2.59 0.98; O 2.10 1.89 -0.24; O 2.19 -0.53 -1.82; O 0.78 -0.16 2.79; O -2.10 0.24 2.01; O -0.07 2.40 1.70; Ga 1.66 -1.64 2.10; O -0.32 -2.31 -2.17; O 2.94 -0.76 1.06; Ga -2.96 1.67 -0.72", "trapped_electrons'_Kohn–Sham_level_eV": {"r²SCAN": -1.07, "HSE06": -1.86, "DD-PBE0": -2.71, "HISS": -2.53, "HSE06, relaxed": -1.84}, "formation_energy_eV": {"r²SCAN": 4.15, "HSE06": 4.1, "DD-PBE0": 4.18, "HISS": 4.76, "HSE06, relaxed": 4.09}}], "level_(+2/0)_from_the_conduction_edge_eV": {"r²SCAN": 0.68, "HSE06": 0.54, "DD-PBE0": 0.18, "HISS": 0.37, "HSE06, relaxed": 0.51}, "stable_charge_at_the_conduction_edge,_before_any_hop": {"r²SCAN": "+2", "HSE06": "+2", "DD-PBE0": "+2", "HISS": "+2", "HSE06, relaxed": "+2"}, "those_methods_agree_on_it": true, "levels_with_every_charge_at_the_chosen_site_eV": {"(+2/0)": {"r²SCAN": 0.05, "HSE06": -0.14, "DD-PBE0": -0.52, "HISS": -0.44, "HSE06, relaxed": -0.16}, "(+2/+1)": {"r²SCAN": 0.27, "HSE06": 0.09, "DD-PBE0": -0.28, "HISS": -0.19, "HSE06, relaxed": 0.07}, "(+1/0)": {"r²SCAN": -0.18, "HSE06": -0.38, "DD-PBE0": -0.77, "HISS": -0.68, "HSE06, relaxed": -0.4}}, "correlation_energy_U_there,_the_second_electron's_level_less_the_first's_eV": {"r²SCAN": -0.45, "HSE06": -0.47, "DD-PBE0": -0.49, "HISS": -0.49, "HSE06, relaxed": -0.48}, "notes": ["At charge +1, in r²SCAN, the highest filled level lies over the conduction edge or within 0.6 eV of it, so in a larger cell the band may take its electrons."], "note_on_the_runs": "A run of rough relaxations has up to four, with the time of all and the steps of the longest.", "run_times": ["rough r²SCAN relaxations of a search, in our DFT code, 47 runs (155 to 156 atoms): 50 to 856 s each on 8 vCPUs (AMD EPYC, Intel Xeon).", "relaxations with a learned potential, and not DFT, 2 runs (155 atoms): 5 to 6 s each on one shared H100.", "r²SCAN relaxation and single point, in our DFT code, 5 runs (155 to 156 atoms): 219 to 432 s each on 8 vCPUs (AMD EPYC, Intel Xeon).", "single points in HSE06, DD-PBE0, HISS, with the search for lower states, in our DFT code, 5 runs (155 to 156 atoms): 35 to 101 s each on one H200.", "HSE06 relaxation and single point, in our DFT code, 5 runs (155 to 156 atoms): 19 to 37 s each on one H200.", "rough r²SCAN relaxations of a search, in our DFT code (155 atoms): 368 s on 4 vCPUs (Intel Xeon).", "the molecule O₂ in each method, in our DFT code (2 atoms): 50 s on one H200.", "r²SCAN force constants by finite differences, in our DFT code (156 atoms): 240 s on 8 vCPUs (AMD EPYC).", "rough r²SCAN relaxations of a search, in our DFT code (156 atoms): 11 s on one H200.", "r²SCAN relaxation and single point, in our DFT code (156 atoms): 15 s on one H200.", "single points in r²SCAN, HSE06, DD-PBE0, HISS, with the search for lower states, in our DFT code (156 atoms): 98 s on one H200.", "single points in HSE06, with the search for lower states, in our DFT code (156 atoms): 32 s on one H200."]}